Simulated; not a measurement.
{"molecule": "FeH2(CO)2", "what": "How dicarbonyldihydridoiron ionises, takes up an electron and breaks into ions, in the gas", "formula": "C2H2FeO2", "ligands": {"CO": "carbonyl"}, "about": "Each species is calculated as one molecule in vacuum, in its lowest form found. Molecules are chosen to fill series, and some have never been made.", "series": ["The ions of Fe(CO)2X2, in the gas", "The ions of FeHₙ(CO)2, in the gas", "The ions of FeH2(CO)ₙ, in the gas", "Ions by the loss of X from Fe(CO)2X2, in the gas", "Ions by the loss of H from FeH2(CO)ₙ, in the gas", "Ions by the loss of CO from Fe(CO)2X2, in the gas", "Ions by the loss of CO from FeHₙ(CO)2, in the gas", "Ions by the loss of CO from FeH2(CO)ₙ, in the gas"], "method": {"program": "PySCF 2.15.1, with density fitting. Our own code converges most of its orbitals, by direct minimisation, moves the atoms, and does some of its sums in a faster order.", "structures": "Relaxed in ωB97X-D3(BJ) and def2-TZVP (def2-SVP on C and H past 12 atoms), with core potentials beyond Kr, and with diffuse s and p functions for an anion. Differences of its forces gave the harmonic vibrations. Hirshfeld's charges and spins rest on spherical, spin-restricted Hartree–Fock atoms in their ground configurations, with fractional fillings.", "search": "A neutral's shapes, conformers and spins were searched with the learned potential OrbMol-v2, and then with DFT. Each ion was relaxed in its likely spins, first in def2-SVP, from the neutral's structure, from forms that the potential proposed and, with up to 8 atoms, from stretched and bent ones. It's the lowest form that any start reached, even if its bonds changed. Other isomers weren't searched for, and may lie lower.", "energies": "Differences of single points on those structures, with all electrons and scalar relativity (X2C), in x2c-TZVPPall with diffuse s, p and d functions (on H, x2c-TZVPall with a diffuse s). Each electronic state is the lowest found in ωB97X-D3(BJ), and the other methods start from it. Open shells are unrestricted, and so is a singlet where that was found to lower it. The main method is ωB97M-V, whose VV10 term is added after convergence, and B2GP-PLYP is a double hybrid. Each species has the spin that is lowest in ωB97M-V, unless all three other functionals put another lower. PBE0, and r²SCAN more so, tend to spread a hole or an extra electron too widely, which makes such ions too stable. An anion counts only if it holds its electron, in ωB97M-V and at its own structure, since the energy of one that doesn't depends on the basis.", "CCSD(T)": "On BHandHLYP's determinant of the same state, in x2c-QZVPPall with diffuse s to f functions (on H, x2c-TZVPPall with diffuse s and p). The empty orbitals are cut to the natural ones with fillings over about 10⁻⁴, and MP2 adds the rest. The valence is correlated, with the outer core of groups 1 to 12 and the filled d shell of groups 13 and 14. It isn't extrapolated to a complete basis.", "shared_terms": "Every method's value includes the same spin–orbit shift, from two-component X2C with Boettger's screening, in a split-valence basis, with 30% exact and 70% non-collinear Slater exchange, whose spin part is scaled where a transition metal's spin would otherwise change. In tests that scaling itself lowered a state by up to 0.14 eV (2% of an ionisation energy), and which states had it isn't recorded. The shift can also miss much of a degenerate level's lowering, which matters most in small radicals of heavy metals. Adiabatic values and thresholds are for 0 K, with the same unscaled zero-point energies. Vertical ones have none. An affinity is positive where the anion lies below the neutral.", "neutrals_whose_search_was_refined_in_PBE0-D3(BJ)_in_dft": ["FeH(CO)2", "CO"]}, "checks_against_measurements": ["On 24 measured vertical ionisation energies of transition metals' compounds (d⁰ and d¹⁰ halides and oxides, metallocenes and two carbonyls), ωB97M-V is off by a mean of 0.22 eV (2.3%), which passes the limit of 5% that was set beforehand, as do its trends. It had no case like this one, so this counts as unchecked.", "On 23 measured adiabatic ionisation energies of transition metals' compounds (small oxides, carbonyls, Cp compounds and three monofluorides), ωB97M-V is off by a mean of 0.22 eV (2.9%), which passes the limit of 5% that was set beforehand, as do its trends. It had no case like this one, so this counts as unchecked.", "On 36 measured adiabatic electron affinities of transition metals' compounds (mostly oxides and carbonyls, with only two halides), ωB97M-V is off by a mean of 0.20 eV (9.8%), which passes the limit of 12% that was set beforehand, as do its trends. It had no case like this one, so this counts as unchecked.", "On 14 measured vertical detachment energies (two thirds of them of metal halides' closed-shell anions), ωB97M-V is off by a mean of 0.13 eV (2.7%), but that is too few to judge. It gave no value for 1 more. Its mean signed error is -2.0%, and its largest is 0.22 eV. Its differences between related molecules are 17% off, and 5 of the 5 that are clearly not zero have the right sign. The other methods' mean errors are PBE0-D3(BJ) 11.1% on 14, r²SCAN-D4 15.0% on 14, B2GP-PLYP-D3(BJ) 5.4% on 14, CCSD(T) 1.2% on 14.", "On 16 measured thresholds of dissociative ionisation (of halomethanes, three hydrides and three carbonyls), ωB97M-V is off by a mean of 0.25 eV (2.1%), which passes the limit of 3% that was set beforehand, as do its trends. It had no case like this one, so this counts as unchecked.", "Vertical affinities and the other thresholds have no check of their own."], "check_of_the_search": "120 of these molecules, of up to 25 atoms, were drawn at random and calculated again from other starts, with twice the search. Of 63 main-group ones, 59 kept their ionisation energies and adiabatic affinity within 0.05 eV (about 0.5% of an ionisation energy), and in 1 a value changed by over 0.2 eV or only one search found the ion. Of 57 with a transition metal, 54 kept their ionisation energies and adiabatic affinity within 0.05 eV (about 0.5% of an ionisation energy), and in none a value changed by over 0.2 eV or only one search found the ion.", "check_in_a_second_code": "Psi4 1.11 repeated ωB97M-V's single points for 56 small molecules drawn at random, from its own first guess and with no search for the electronic state. Of 99 adiabatic ionisation energies and affinities, 88 agree within 0.02 eV (about 0.2% of an ionisation energy, or 1% of an affinity), and 9 differ by over 0.1 eV. In 8 of those Psi4's total energies are the higher, as they would be if it stopped in a higher state. The median difference is 0.3 meV. ", "doubts": ["Some of these results are doubtful; see the notes after them."], "ionisation": {"vertical_ionisation_energy": {"eV": {"ωB97M-V": 8.97, "PBE0-D3(BJ)": 9.0, "r²SCAN-D4": 9.23, "B2GP-PLYP-D3(BJ)": 9.16, "CCSD(T)": 9.02}, "agreement": "They agree on its sign, and span 0.26 eV (3% of ωB97M-V's).", "of_which_eV": {"spin–orbit": 0.0}}, "adiabatic_ionisation_energy": {"the_ion_is": "rearranged", "eV": {"ωB97M-V": 6.57, "PBE0-D3(BJ)": 6.57, "r²SCAN-D4": 7.15, "B2GP-PLYP-D3(BJ)": 6.56, "CCSD(T)": 6.87}, "agreement": "They agree on its sign, and span 0.59 eV (9% of ωB97M-V's).", "of_which_eV": {"zero-point": 0.23, "spin–orbit": 0.0}}, "the_ion's_relaxation_from_the_neutral's_structure_in_ωB97M-V_eV": -2.63, "the_orbital_that_is_emptied_in_ωB97M-V": {"percent_on": {"Fe 3d": 84, "O 2p": 8, "C 2p": 7}, "rms_radius_Å": 1.2, "without_that_electron_it_is_a": "quartet"}, "notes": ["FeH2(CO)2⁺ has 2 stretched or broken Fe–H bonds (3.48, 3.97 Å), 1 stretched or broken Fe–C bond (3.08 Å), 1 new Fe–O contact at a bonding distance (1.97 Å) and 2 new C–H contacts at a bonding distance (1.10 Å).", "A spectrum is unlikely to show the adiabatic value, since that form is so unlike the neutral, and a barrier may lie between them.", "In the search's def2-SVP, the lowest form with the neutral's bonds is a doublet 2.2 eV higher, which may not be a minimum."]}, "attachment": {"vertical_electron_affinity": {"eV": {"ωB97M-V": 1.05, "PBE0-D3(BJ)": 1.1, "r²SCAN-D4": 1.49, "B2GP-PLYP-D3(BJ)": 1.45, "CCSD(T)": 1.37}, "agreement": "They agree on its sign, and span 0.44 eV (42% of ωB97M-V's).", "of_which_eV": {"spin–orbit": 0.0}}, "adiabatic_electron_affinity": {"eV": {"ωB97M-V": 1.43, "PBE0-D3(BJ)": 1.6, "r²SCAN-D4": 2.14, "B2GP-PLYP-D3(BJ)": 1.58, "CCSD(T)": 1.8}, "agreement": "They agree on its sign, and span 0.71 eV (50% of ωB97M-V's).", "of_which_eV": {"zero-point": 0.0, "spin–orbit": 0.0}}, "anion's_vertical_detachment_energy": {"eV": {"ωB97M-V": 2.21, "PBE0-D3(BJ)": 2.3, "r²SCAN-D4": 2.69, "B2GP-PLYP-D3(BJ)": 2.04, "CCSD(T)": 2.39}, "agreement": "They agree on its sign, and span 0.65 eV (29% of ωB97M-V's).", "of_which_eV": {"spin–orbit": 0.0}}, "the_ion's_relaxation_from_the_neutral's_structure_in_ωB97M-V_eV": -0.38, "the_extra_electron's_orbital_in_the_relaxed_anion_in_ωB97M-V": {"percent_on": {"Fe 3d": 63, "C 2p": 21, "O 2p": 14}, "rms_radius_Å": 1.5, "without_that_electron_it_is_a": "triplet"}}, "breaking": {"a_threshold_is": "The least energy that an electron has to bring, for two parts at rest in their lowest forms. An ion can appear later than that, since no barrier or rate of breaking is calculated, and attachment happens only at the molecule's resonances, which aren't calculated either. A negative threshold means that the step gives out energy. To break a bond into neutrals or an ion pair, an electron usually has to excite the molecule first, which can take several eV more than the energy given. Only the breaks that are listed were calculated, and another, such as one within a ligand or the loss of H2 or HX, may need less.", "breaks": [{"parts": [{"species": "FeH(CO)2", "name": "dicarbonylhydridoiron", "spins": {"FeH(CO)2": "quartet", "FeH(CO)2⁺": "triplet", "FeH(CO)2⁻": "triplet"}, "in_ωB97M-V_eV": {"adiabatic ionisation energy": 7.32, "adiabatic electron affinity": 1.48}}, {"species": "H", "name": "hydrogen atom", "spins": {"H": "doublet", "H⁺": "singlet", "H⁻": "singlet"}, "in_ωB97M-V_eV": {"adiabatic ionisation energy": 13.45, "adiabatic electron affinity": 0.76}}], "thresholds": [{"bond dissociation energy at 0 K": "FeH2(CO)2 → FeH(CO)2 + H", "eV": {"ωB97M-V": 2.49, "PBE0-D3(BJ)": 2.45, "r²SCAN-D4": 2.69, "B2GP-PLYP-D3(BJ)": 2.73, "CCSD(T)": 2.64}, "agreement": "They agree on its sign, and span 0.28 eV (11% of ωB97M-V's).", "of_which_eV": {"zero-point": -0.26, "spin–orbit": 0.0}}, {"dissociative ionisation": "e⁻ + FeH2(CO)2 → FeH(CO)2⁺ + H + 2 e⁻", "eV": {"ωB97M-V": 9.81, "PBE0-D3(BJ)": 9.91, "r²SCAN-D4": 10.23, "B2GP-PLYP-D3(BJ)": 9.9, "CCSD(T)": 9.91}, "agreement": "They agree on its sign, and span 0.42 eV (4% of ωB97M-V's).", "of_which_eV": {"zero-point": -0.21, "spin–orbit": 0.0}, "dissociation_energy_of_FeH2(CO)2⁺_into_these_in_ωB97M-V_eV": 3.24}, {"dissociative ionisation": "e⁻ + FeH2(CO)2 → FeH(CO)2 + H⁺ + 2 e⁻", "eV": {"ωB97M-V": 15.94, "PBE0-D3(BJ)": 16.09, "r²SCAN-D4": 16.29, "B2GP-PLYP-D3(BJ)": 16.3, "CCSD(T)": 16.24}, "agreement": "They agree on its sign, and span 0.36 eV (2% of ωB97M-V's).", "of_which_eV": {"zero-point": -0.26, "spin–orbit": 0.0}, "dissociation_energy_of_FeH2(CO)2⁺_into_these_in_ωB97M-V_eV": 9.37}, {"dissociative attachment": "e⁻ + FeH2(CO)2 → FeH(CO)2⁻ + H", "eV": {"ωB97M-V": 1.01, "PBE0-D3(BJ)": 0.75, "r²SCAN-D4": 0.49, "B2GP-PLYP-D3(BJ)": 1.12, "CCSD(T)": 0.78}, "agreement": "They agree on its sign, and span 0.63 eV (62% of ωB97M-V's).", "of_which_eV": {"zero-point": -0.25, "spin–orbit": 0.0}, "dissociation_energy_of_FeH2(CO)2⁻_into_these_in_ωB97M-V_eV": 2.44}, {"dissociative attachment": "e⁻ + FeH2(CO)2 → FeH(CO)2 + H⁻", "eV": {"ωB97M-V": 1.73, "PBE0-D3(BJ)": 1.87, "r²SCAN-D4": 2.01, "B2GP-PLYP-D3(BJ)": 2.22, "CCSD(T)": 1.92}, "agreement": "They agree on its sign, and span 0.49 eV (28% of ωB97M-V's).", "of_which_eV": {"zero-point": -0.26, "spin–orbit": 0.0}, "dissociation_energy_of_FeH2(CO)2⁻_into_these_in_ωB97M-V_eV": 3.16}, {"ion pair": "e⁻ + FeH2(CO)2 → FeH(CO)2⁺ + H⁻ + e⁻", "eV": {"ωB97M-V": 9.05, "PBE0-D3(BJ)": 9.33, "r²SCAN-D4": 9.55, "B2GP-PLYP-D3(BJ)": 9.39, "CCSD(T)": 9.19}, "agreement": "They agree on its sign, and span 0.50 eV (6% of ωB97M-V's).", "of_which_eV": {"zero-point": -0.21, "spin–orbit": 0.0}}]}, {"parts": [{"species": "FeH2(CO)", "name": "carbonyldihydridoiron", "spins": {"FeH2(CO)": "quintet", "FeH2(CO)⁺": "quartet", "FeH2(CO)⁻": "quartet"}, "in_ωB97M-V_eV": {"adiabatic ionisation energy, to FeH2(CO)⁺ (rearranged)": 6.46, "adiabatic electron affinity": 1.63}, "notes": ["FeH2(CO)⁺ has 1 new H–H contact at a bonding distance (0.78 Å).", "In the search's def2-SVP, the lowest form with the neutral's bonds is a sextet 2.7 eV higher, which may not be a minimum."]}, {"species": "CO", "name": "carbon monoxide", "spins": {"CO": "singlet", "CO⁺": "doublet"}, "in_ωB97M-V_eV": {"adiabatic ionisation energy": 14.21}, "notes": ["No form of CO⁻ was found that holds its electron and lies less than 1 eV above CO, in ωB97X-D3(BJ) and without zero-point energy."]}], "thresholds": [{"bond dissociation energy at 0 K": "FeH2(CO)2 → FeH2(CO) + CO", "eV": {"ωB97M-V": 1.19, "PBE0-D3(BJ)": 1.55, "r²SCAN-D4": 2.05, "B2GP-PLYP-D3(BJ)": 1.64, "CCSD(T)": 1.42}, "agreement": "They agree on its sign, and span 0.86 eV (72% of ωB97M-V's).", "of_which_eV": {"zero-point": -0.19, "spin–orbit": 0.0}}, {"dissociative ionisation": "e⁻ + FeH2(CO)2 → FeH2(CO)⁺ (rearranged) + CO + 2 e⁻", "eV": {"ωB97M-V": 7.65, "PBE0-D3(BJ)": 7.98, "r²SCAN-D4": 8.6, "B2GP-PLYP-D3(BJ)": 7.78, "CCSD(T)": 8.03}, "agreement": "They agree on its sign, and span 0.95 eV (12% of ωB97M-V's).", "of_which_eV": {"zero-point": -0.06, "spin–orbit": 0.0}, "dissociation_energy_of_FeH2(CO)2⁺_into_these_in_ωB97M-V_eV": 1.08}, {"dissociative ionisation": "e⁻ + FeH2(CO)2 → FeH2(CO) + CO⁺ + 2 e⁻", "eV": {"ωB97M-V": 15.4, "PBE0-D3(BJ)": 15.53, "r²SCAN-D4": 15.88, "B2GP-PLYP-D3(BJ)": 15.67, "CCSD(T)": 15.42}, "agreement": "They agree on its sign, and span 0.48 eV (3% of ωB97M-V's).", "of_which_eV": {"zero-point": -0.18, "spin–orbit": 0.0}, "dissociation_energy_of_FeH2(CO)2⁺_into_these_in_ωB97M-V_eV": 8.83}, {"dissociative attachment": "e⁻ + FeH2(CO)2 → FeH2(CO)⁻ + CO", "eV": {"ωB97M-V": -0.44, "PBE0-D3(BJ)": -0.26, "r²SCAN-D4": -0.06, "B2GP-PLYP-D3(BJ)": 0.28, "CCSD(T)": -0.37}, "agreement": "They disagree on its sign, and span 0.72 eV (164% of ωB97M-V's).", "of_which_eV": {"zero-point": -0.21, "spin–orbit": 0.0}, "dissociation_energy_of_FeH2(CO)2⁻_into_these_in_ωB97M-V_eV": 0.99}, {"ion pair": "e⁻ + FeH2(CO)2 → FeH2(CO)⁻ + CO⁺ + e⁻", "eV": {"ωB97M-V": 13.77, "PBE0-D3(BJ)": 13.72, "r²SCAN-D4": 13.77, "B2GP-PLYP-D3(BJ)": 14.3, "CCSD(T)": 13.63}, "agreement": "They agree on its sign, and span 0.67 eV (5% of ωB97M-V's).", "of_which_eV": {"zero-point": -0.2, "spin–orbit": 0.0}}]}], "notes": ["In ωB97M-V the lowest dissociative ionisation here is e⁻ + FeH2(CO)2 → FeH2(CO)⁺ (rearranged) + CO + 2 e⁻, at 7.65 eV. It's the lowest in the other methods too.", "Of the thresholds given, the lowest whose ion keeps its own bonds is e⁻ + FeH2(CO)2 → FeH(CO)2⁺ + H + 2 e⁻, at 9.81 eV.", "In ωB97M-V the lowest dissociative attachment here is e⁻ + FeH2(CO)2 → FeH2(CO)⁻ + CO, at -0.44 eV. It's the lowest in the other methods too."]}, "structures": [{"species": "FeH2(CO)2", "spin": "triplet", "⟨S²⟩_in_ωB97M-V": 2.04, "spins_relaxed": ["singlet", "triplet", "quintet"], "starts_relaxed": {"by the learned potential": 54, "by DFT": 18}, "in_ωB97X-D3(BJ)": {"parts": [{"part": "Fe", "count": 1, "Hirshfeld_charge_e": 0.14, "Hirshfeld_spin": 2.12}, {"part": "H", "count": 2, "distances_Å": {"Fe–H": 1.583}, "Hirshfeld_charge_e": -0.12, "Hirshfeld_spin": -0.02}, {"part": "CO", "count": 2, "distances_Å": {"Fe–C": 1.837}, "Hirshfeld_charge_e": 0.05, "Hirshfeld_spin": -0.04}], "angles_degrees": {"C–Fe–C": [180], "C–Fe–H": [90], "H–Fe–H": [180]}, "zero_point_energy_eV": 0.781, "harmonic_wavenumbers_cm⁻¹": "84 92 291 339 409 415 459 551 591 636 744 1740 1875 2161 2219", "atoms_Å": "Fe 0.000 0.000 0.000; H 1.556 -0.143 0.256; H -1.555 0.144 -0.260; C 0.085 1.775 0.464; O 0.136 2.869 0.752; C -0.085 -1.776 -0.460; O -0.139 -2.871 -0.741"}}, {"species": "FeH2(CO)2⁺", "spin": "quartet", "⟨S²⟩_in_ωB97M-V": 3.78, "spins_relaxed": ["doublet", "quartet"], "starts_relaxed": {"by the learned potential": 26, "by DFT": 9}, "in_ωB97X-D3(BJ)": {"parts": [{"part": "Fe", "count": 1, "Hirshfeld_charge_e": 0.53, "Hirshfeld_spin": 3.01}, {"part": "H", "count": 1, "distances_Å": {"Fe–H": 3.481}, "Hirshfeld_charge_e": 0.1, "Hirshfeld_spin": 0.0}, {"part": "H", "count": 1, "distances_Å": {"Fe–H": 3.973}, "Hirshfeld_charge_e": 0.11, "Hirshfeld_spin": 0.0}, {"part": "CO", "count": 1, "distances_Å": {"Fe–C": 3.081}, "Hirshfeld_charge_e": 0.09, "Hirshfeld_spin": 0.02}, {"part": "CO", "count": 1, "distances_Å": {"Fe–C": 1.902}, "Hirshfeld_charge_e": 0.16, "Hirshfeld_spin": -0.03}], "angles_degrees": {"C–Fe–C": [177], "C–Fe–H": [10, 18, 159, 173], "H–Fe–H": [28]}, "zero_point_energy_eV": 1.011, "harmonic_wavenumbers_cm⁻¹": "55 63 155 270 314 363 382 424 1242 1268 1536 1786 2251 3042 3159", "atoms_Å": "Fe 0.000 0.000 0.000; H 1.150 3.286 -0.015; H 0.666 3.459 -1.836; C 0.724 2.848 -0.928; O 0.316 1.700 -0.950; C -0.415 -1.731 0.671; O -0.663 -2.756 1.058"}}, {"species": "FeH2(CO)2⁻", "spin": "doublet", "⟨S²⟩_in_ωB97M-V": 0.94, "spins_relaxed": ["doublet", "quartet"], "electronic_energies_of_other_low_spins_over_this_one_eV": {"quartet": {"ωB97M-V": 0.3, "PBE0-D3(BJ)": 0.4, "r²SCAN-D4": 0.83, "B2GP-PLYP-D3(BJ)": 0.75}}, "starts_relaxed": {"by the learned potential": 32, "by DFT": 14}, "in_ωB97X-D3(BJ)": {"parts": [{"part": "Fe", "count": 1, "Hirshfeld_charge_e": -0.14, "Hirshfeld_spin": 1.42}, {"part": "H", "count": 2, "distances_Å": {"Fe–H": 1.592}, "Hirshfeld_charge_e": -0.17, "Hirshfeld_spin": -0.02}, {"part": "CO", "count": 2, "distances_Å": {"Fe–C": 1.758}, "Hirshfeld_charge_e": -0.26, "Hirshfeld_spin": -0.19}], "angles_degrees": {"C–Fe–C": [101], "C–Fe–H": [88, 171], "H–Fe–H": [83]}, "zero_point_energy_eV": 0.778, "harmonic_wavenumbers_cm⁻¹": "78 233 284 288 510 539 573 622 645 684 758 1658 1729 1933 2022", "atoms_Å": "Fe 0.000 0.000 0.000; H -1.152 0.780 -0.775; H 0.459 1.470 0.406; C -0.708 -1.499 -0.584; O -1.183 -2.486 -0.976; C 1.358 -0.613 0.933; O 2.259 -1.010 1.551"}}], "notes_on_the_results": {"doubts": ["ωB97M-V is 0.38 eV from CCSD(T) for e⁻ + FeH2(CO)2 → FeH2(CO)⁺ (rearranged) + CO + 2 e⁻ (and over 0.35 eV for the adiabatic electron affinity), so the main value is unsure.", "CCSD(T) is unsure, since its triples move it by 0.76 eV for FeH2(CO)2 → FeH2(CO) + CO (and over 0.6 eV for 2 more thresholds).", "In ωB97M-V, FeH2(CO)2⁻ is a mixture of spins (⟨S²⟩ is 0.94, against 0.75 for a pure doublet), and no energy is corrected for that.", "The methods disagree on the spin of FeH(CO)2: the doublet is lower in r²SCAN-D4 and B2GP-PLYP-D3(BJ), by up to 0.33 eV. The relaxed FeH(CO)2 is taken as the quartet in every method.", "In the reference determinant of B2GP-PLYP-D3(BJ), FeH(CO)2 is a mixture of spins (⟨S²⟩ is 4.09, against 3.75 for a pure quartet), which makes B2GP-PLYP-D3(BJ) less sure.", "The quintet of FeH(CO)2⁺ lies too close to its triplet to be sure of its spin.", "In the reference determinant of B2GP-PLYP-D3(BJ), FeH(CO)2⁺ is a mixture of spins (⟨S²⟩ is 2.18, against 2.00 for a pure triplet), which makes B2GP-PLYP-D3(BJ) less sure.", "FeH(CO)2⁺ keeps 1 imaginary mode, of up to 329i cm⁻¹, which pushing the atoms that way didn't remove.", "In ωB97M-V, FeH(CO)2⁻ is a mixture of spins (⟨S²⟩ is 2.54, against 2.00 for a pure triplet), and no energy is corrected for that.", "The methods disagree on the spin of FeH2(CO): the triplet is lower in r²SCAN-D4 and B2GP-PLYP-D3(BJ), by up to 0.25 eV. The relaxed FeH2(CO) is taken as the quintet in every method.", "In the reference determinant of CCSD(T), FeH2(CO)⁻ is a mixture of spins (⟨S²⟩ is 4.19, against 3.75 for a pure quartet), which makes CCSD(T) and B2GP-PLYP-D3(BJ) less sure.", "In the reference determinant of CCSD(T), FeH2(CO)2⁻ at the neutral's structure is a mixture of spins (⟨S²⟩ is 0.92, against 0.75 for a pure doublet), which makes CCSD(T) and B2GP-PLYP-D3(BJ) less sure.", "In the reference determinant of B2GP-PLYP-D3(BJ), FeH2(CO)2 at the anion's structure is a mixture of spins (⟨S²⟩ is 2.17, against 2.00 for a pure triplet), which makes B2GP-PLYP-D3(BJ) less sure."]}, "run_times": ["search over shapes, conformers and spins, with the learned potential OrbMol-v2, 2 runs (5 to 7 atoms): 30 to 33 s each on 4 vCPUs (AMD EPYC, Intel Xeon).", "ωB97X-D3(BJ) relaxations of a neutral species, with its vibrations, and its single points in four functionals and with spin–orbit coupling, and its ions at that structure, its Hartree–Fock orbitals and its dipole in small fields, in PySCF, 5 runs (1 to 7 atoms): 6 to 2,151 s each on 4 vCPUs (AMD EPYC).", "CCSD(T) in a quadruple-zeta basis, in PySCF, 12 runs (6 to 7 atoms): 543 to 1,836 s each on 16 vCPUs (AMD EPYC, Intel Xeon).", "search over the ions' shapes, conformers and spins, with the learned potential OrbMol-v2, 3 runs (5 to 7 atoms): 41 to 49 s each on 4 vCPUs (AMD EPYC, Intel Xeon).", "ωB97X-D3(BJ) relaxations of a cation, with its vibrations, and its single points in four functionals and with spin–orbit coupling, in PySCF, 5 runs (1 to 7 atoms): 4 to 1,792 s each on 4 vCPUs (AMD EPYC, Intel Xeon).", "ωB97X-D3(BJ) relaxations of an anion, with its vibrations, and its single points in four functionals and with spin–orbit coupling, in PySCF, 4 runs (1 to 7 atoms): 4 to 1,934 s each on 4 vCPUs (AMD EPYC).", "CCSD(T) in a quadruple-zeta basis, in PySCF, 5 runs (1 to 2 atoms): 4 to 11 s each on 4 vCPUs (AMD EPYC).", "CCSD(T) in a quadruple-zeta basis, in PySCF, 6 runs (5 atoms): 164 to 340 s each on 8 vCPUs (AMD EPYC).", "ωB97X-D3(BJ) relaxations of an anion, in PySCF (2 atoms): 14 s on 4 vCPUs (AMD EPYC)."]}